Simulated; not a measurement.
{"material": "amorphous SiO₂/largely crystalline HfO₂ with an oxide layer of 75% Ce and 25% Nb", "family": "dipole layers between amorphous silica and largely crystalline hafnia", "design": {"dopant": "Nb", "codopant": "Ce", "share": 75}, "added_cations_1e14_per_cm2": {"Ce": 5.44, "Nb": 1.81}, "method": "Learned potentials made this structure. NEP89 quenched the two films, and PET-MAD relaxed them, and then, with every mass set to 25 u, melted the middle of the stack at 5000 K, held it at 3200 K for 4.5 ps, cooled it to 1400 K in 9 ps and then to 100 K, and relaxed it. r²SCAN at 500 eV (PAW, Γ point, dipole correction) then relaxed it for up to 12 steps, towards 0.12 eV/Å. Atoms tagged 0 stayed where the potentials put them, and those tagged 2 moved as one body. The undoped stacks' and crystalline oxides' values were calculated beforehand in the DFT code, with the same PAW files. A threshold shift is the vacuum step of a blank, which is the same stack with a layer of HfO₂, less this stack's.", "check_against_measurements": "This method missed its check: for six elements, differences between mean shifts were 0.32 V off, where 0.25 was allowed and predicting no change gives 0.44. That supports a large change's direction, and not its size. The other quantities are unchecked. No measured shift was compared for Ce. No measured shift was compared for Nb.", "limits": "There is no silicon channel, gate metal or fixed charge, and the layer was put at the interface by hand. The potentials have no explicit long-range electrostatics. PET-MAD's energies favour large dipoles more than r²SCAN's do, so it probably exaggerates differences between layers. The slab's free faces can set its gap. The melt's height is fixed by an assumed volume for each oxide, which the added thickness mostly repeats.", "note": "This is one small glass. Its step scatters from glass to glass by 0.6 to 1.2 V, depending on the layer, so only the mean of many is a prediction. A state's shares are as the DFT code divides it among the atoms, and another division would give other shares.", "zero_of_the_shifts": "The blank only adds HfO₂ to HfO₂, which should shift nothing, yet its vacuum step lies 0.26 ± 0.05 V from that of the stack with no layer, for an unknown cause. So the zero of these shifts is unsure by about that much, and those from the blank were mostly more negative than the measured ones.", "threshold_shift_of_all_cells_V": {"mean": -0.548, "standard_error": 0.058, "cells": 121, "mean_from_the_stack_with_no_layer": -0.285}, "r2SCAN": {"vacuum_step_hafnia_less_silica_eV": -0.94, "slab_gap_eV": 1.045, "highest_filled_state_shares": {"O": 0.93, "Si": 0.0, "Hf": 0.04, "Nb": 0.0, "Ce": 0.03}, "lowest_empty_state_shares": {"O": 0.03, "Si": 0.0, "Hf": 0.0, "Nb": 0.0, "Ce": 0.96}, "threshold_shift_V": -0.604, "largest_force_left_eV_per_angstrom": 0.071, "dopants": {"Ce": {"effective_coordination_number": 4.66, "oxygen_bond_angstrom": 2.201, "share_of_its_oxygens_on_Si": 0.42, "share_of_its_oxygens_on_Hf": 0.42}, "Nb": {"effective_coordination_number": 4.66, "oxygen_bond_angstrom": 1.93, "share_of_its_oxygens_on_Si": 0.55, "share_of_its_oxygens_on_Hf": 0.27}}, "Si_O_Si_bridges": 40, "oxygens_on_one_Si": 16, "O_O_bonds": 0}, "structure_from_the_learned_potentials": {"cell_angstrom": [10.5, 10.5, 30.0], "elements": "O Si Si Si O O O Si O O O O O O O Si O O Si Si O O Si O O Si O O Si O Si O Si O Si O O O Si O O O O O Si Si O O O Si O O O O Si O O Si O O O O O Si O Si O Si Si Si O O O O O Hf O Hf O O Hf Hf Hf Hf Hf O O O Hf O O O O Hf O Hf O O O O O O O O O O O O O Hf O Hf Hf O Hf Hf O O O O Hf Hf O O O Hf O O Hf O Hf Hf Hf O O O Hf O O O O Hf O O O Nb O O O O O O O O O O O O Ce O O Ce O Nb Ce Ce Ce O Ce", "tags": "1110101001101010110001001000111010000111111011110110101010000101001110101111211111112121212222212212122212221221222111112111222111222211221221211111111111111111111111111", "positions_angstrom": [[2.558, 9.948, 15.199], [5.507, 9.23, 10.313], [3.355, 0.27, 14.035], [6.634, 8.382, 7.706], [2.534, 0.156, 12.595], [3.826, 2.789, 9.021], [4.641, 7.854, 10.149], [9.465, 2.589, 8.473], [0.504, 2.255, 8.009], [6.231, 8.142, 14.091], [8.789, 1.836, 12.532], [0.215, 10.23, 7.967], [9.499, 9.736, 12.547], [9.564, 5.928, 6.286], [4.298, 10.41, 10.448], [0.152, 10.073, 6.332], [10.117, 7.625, 11.234], [8.076, 4.117, 11.186], [8.408, 1.641, 6.037], [4.251, 2.934, 7.481], [5.741, 6.997, 7.707], [7.258, 5.76, 15.085], [5.97, 5.375, 7.628], [7.142, 5.053, 6.565], [6.081, 5.726, 11.694], [5.689, 0.572, 6.299], [8.088, 7.968, 7.162], [10.138, 7.206, 8.596], [8.444, 6.864, 14.93], [0.543, 7.985, 13.852], [6.6, 4.544, 10.709], [8.391, 1.663, 7.671], [4.136, 3.268, 10.503], [6.766, 9.087, 9.148], [2.854, 0.858, 6.344], [1.548, 0.157, 5.672], [4.211, 0.313, 5.629], [1.593, 0.727, 10.17], [0.525, 7.205, 9.965], [8.637, 7.302, 13.365], [1.608, 5.608, 14.564], [4.771, 10.153, 13.575], [1.247, 3.031, 14.148], [4.683, 4.481, 7.182], [6.207, 9.543, 13.285], [0.822, 6.914, 15.086], [1.915, 8.096, 9.929], [9.354, 2.208, 10.02], [3.076, 2.492, 6.419], [9.2, 2.973, 11.448], [1.32, 5.824, 10.347], [6.43, 4.784, 9.064], [3.589, 4.777, 10.677], [9.149, 4.119, 8.077], [9.854, 8.174, 12.726], [2.651, 0.53, 7.955], [9.831, 0.655, 14.709], [9.586, 7.378, 7.063], [9.504, 0.503, 5.638], [8.792, 3.213, 5.638], [6.974, 1.133, 5.448], [3.267, 2.265, 11.434], [6.045, 9.573, 6.793], [2.945, 0.656, 11.105], [5.433, 1.809, 7.335], [8.686, 4.574, 6.583], [8.531, 2.709, 16.943], [4.171, 3.205, 15.107], [8.896, 0.478, 13.412], [1.196, 0.878, 8.588], [5.679, 3.204, 10.925], [10.424, 8.464, 6.166], [1.087, 5.306, 17.418], [3.257, 0.241, 18.879], [1.406, 2.766, 20.875], [8.388, 6.584, 19.407], [10.159, 1.333, 22.737], [3.066, 4.189, 20.403], [4.864, 7.978, 20.744], [9.196, 4.88, 18.646], [4.838, 1.451, 19.336], [9.998, 3.929, 20.352], [10.29, 9.222, 20.34], [6.784, 9.463, 20.445], [6.659, 5.112, 24.125], [3.184, 2.743, 19.015], [4.911, 9.064, 24.49], [4.97, 2.705, 20.914], [4.911, 7.696, 23.02], [0.057, 3.728, 11.835], [3.155, 3.862, 22.54], [6.659, 6.58, 22.731], [10.163, 3.862, 22.543], [10.159, 5.111, 24.128], [3.157, 1.333, 22.734], [8.283, 1.48, 18.706], [4.906, 3.815, 24.49], [1.412, 9.061, 24.491], [4.932, 5.221, 20.677], [10.158, 6.581, 22.735], [5.644, 3.285, 15.797], [1.411, 3.814, 24.502], [1.408, 1.004, 24.552], [8.409, 1.007, 24.551], [9.86, 6.191, 15.427], [8.406, 6.259, 24.549], [6.666, 3.86, 22.542], [4.91, 1.005, 24.544], [8.318, 5.306, 20.933], [4.91, 2.446, 23.019], [6.667, 9.109, 22.536], [1.504, 1.397, 19.178], [1.408, 7.696, 23.017], [1.408, 6.258, 24.549], [8.41, 7.698, 23.017], [1.479, 6.65, 18.805], [8.572, 0.061, 17.267], [6.54, 2.795, 18.789], [8.271, 2.706, 20.817], [1.523, 7.945, 20.771], [10.159, 10.358, 24.123], [3.141, 9.344, 20.387], [1.44, 0.013, 20.75], [6.616, 5.524, 18.78], [3.161, 6.582, 22.735], [6.662, 10.361, 24.121], [10.161, 9.11, 22.535], [8.575, 10.47, 20.192], [6.632, 4.099, 20.475], [6.439, 0.243, 18.737], [1.408, 2.449, 23.026], [8.411, 2.45, 23.024], [3.158, 10.357, 24.121], [8.414, 3.816, 24.501], [6.916, 8.091, 18.946], [10.115, 7.592, 18.991], [3.158, 5.11, 24.126], [6.663, 1.332, 22.732], [3.055, 8.107, 18.566], [4.911, 6.258, 24.552], [8.413, 9.064, 24.493], [4.919, 6.729, 19.134], [3.158, 9.109, 22.534], [4.805, 9.855, 16.401], [1.167, 1.557, 17.053], [3.542, 8.436, 16.414], [4.144, 4.297, 13.847], [8.446, 8.036, 20.947], [1.422, 7.808, 16.36], [8.351, 8.126, 15.949], [6.364, 9.319, 11.68], [4.949, 0.002, 20.758], [1.183, 5.217, 20.255], [3.745, 1.77, 14.484], [7.382, 0.012, 13.868], [3.789, 7.347, 15.015], [3.092, 3.641, 16.216], [3.291, 5.602, 18.9], [6.778, 9.236, 16.88], [5.126, 7.467, 17.191], [10.13, 2.299, 19.104], [5.303, 6.224, 13.67], [0.429, 10.098, 18.556], [3.161, 6.723, 10.617], [1.859, 4.318, 12.74], [0.224, 10.255, 16.394], [7.244, 4.174, 16.899], [3.197, 6.784, 12.392], [1.007, 3.717, 16.17]]}, "structure_after_r2SCAN": {"cell_angstrom": [10.5, 10.5, 30.0], "elements": "O Si Si Si O O O Si O O O O O O O Si O O Si Si O O Si O O Si O O Si O Si O Si O Si O O O Si O O O O O Si Si O O O Si O O O O Si O O Si O O O O O Si O Si O Si Si Si O O O O O Hf O Hf O O Hf Hf Hf Hf Hf O O O Hf O O O O Hf O Hf O O O O O O O O O O O O O Hf O Hf Hf O Hf Hf O O O O Hf Hf O O O Hf O O Hf O Hf Hf Hf O O O Hf O O O O Hf O O O Nb O O O O O O O O O O O O Ce O O Ce O Nb Ce Ce Ce O Ce", "tags": "1110101001101010110001001000111010000111111011110110101010000101001110101111211111112121212222212212122212221221222111112111222111222211221221211111111111111111111111111", "positions_angstrom": [[2.479, 9.941, 15.085], [5.516, 9.287, 10.282], [3.298, 0.268, 13.937], [6.634, 8.382, 7.706], [2.462, 0.164, 12.525], [3.826, 2.789, 9.021], [4.663, 7.916, 10.099], [9.465, 2.589, 8.473], [0.504, 2.255, 8.009], [6.223, 8.174, 14.062], [8.531, 1.928, 12.479], [0.215, 10.23, 7.967], [9.358, 9.853, 12.494], [9.564, 5.928, 6.286], [4.3, 10.461, 10.421], [0.152, 10.073, 6.332], [10.216, 7.867, 11.14], [8.019, 4.221, 11.163], [8.408, 1.641, 6.037], [4.251, 2.934, 7.481], [5.741, 6.997, 7.707], [7.2, 5.85, 14.89], [5.97, 5.375, 7.628], [7.142, 5.053, 6.565], [5.975, 5.797, 11.653], [5.689, 0.572, 6.299], [8.088, 7.968, 7.162], [10.138, 7.206, 8.596], [8.403, 6.918, 14.678], [0.425, 8.114, 13.813], [6.537, 4.606, 10.708], [8.391, 1.663, 7.671], [4.122, 3.288, 10.494], [6.766, 9.087, 9.148], [2.854, 0.858, 6.344], [1.548, 0.157, 5.672], [4.211, 0.313, 5.629], [1.566, 0.735, 10.16], [0.568, 7.271, 9.917], [8.592, 7.336, 13.112], [1.528, 5.658, 14.272], [4.673, 10.082, 13.46], [1.316, 3.001, 13.886], [4.683, 4.481, 7.182], [6.148, 9.557, 13.233], [0.735, 6.89, 14.91], [1.984, 8.084, 9.732], [9.266, 2.212, 10.008], [3.076, 2.492, 6.419], [9.066, 3.014, 11.401], [1.294, 5.892, 10.421], [6.43, 4.784, 9.064], [3.549, 4.796, 10.579], [9.149, 4.119, 8.077], [9.798, 8.309, 12.615], [2.651, 0.53, 7.955], [9.732, 0.851, 14.588], [9.586, 7.378, 7.063], [9.504, 0.503, 5.638], [8.792, 3.213, 5.638], [6.974, 1.133, 5.448], [3.239, 2.286, 11.404], [6.045, 9.573, 6.793], [2.932, 0.682, 11.066], [5.433, 1.809, 7.335], [8.686, 4.574, 6.583], [8.465, 2.631, 16.64], [4.076, 3.257, 14.862], [8.746, 0.587, 13.355], [1.196, 0.878, 8.588], [5.652, 3.248, 10.952], [10.424, 8.464, 6.166], [0.933, 5.228, 17.101], [3.162, 0.208, 18.543], [1.316, 2.758, 20.52], [8.284, 6.567, 19.062], [10.069, 1.313, 22.368], [2.956, 4.172, 20.04], [4.788, 7.961, 20.388], [9.03, 4.814, 18.264], [4.748, 1.42, 18.985], [9.92, 3.912, 19.995], [10.194, 9.173, 20.003], [6.694, 9.442, 20.094], [6.569, 5.092, 23.756], [3.086, 2.716, 18.676], [4.821, 9.044, 24.121], [4.89, 2.687, 20.544], [4.821, 7.676, 22.65], [-0.068, 3.734, 11.771], [3.065, 3.841, 22.17], [6.569, 6.559, 22.362], [10.073, 3.841, 22.174], [10.069, 5.09, 23.759], [3.067, 1.312, 22.365], [8.188, 1.489, 18.421], [4.816, 3.794, 24.121], [1.322, 9.04, 24.122], [4.836, 5.204, 20.306], [10.068, 6.56, 22.366], [5.584, 3.504, 15.427], [1.321, 3.794, 24.133], [1.318, 0.983, 24.183], [8.319, 0.987, 24.182], [9.77, 6.147, 15.168], [8.316, 6.238, 24.18], [6.576, 3.839, 22.173], [4.82, 0.985, 24.175], [8.242, 5.275, 20.573], [4.82, 2.426, 22.65], [6.577, 9.089, 22.167], [1.424, 1.364, 18.86], [1.319, 7.675, 22.648], [1.318, 6.237, 24.18], [8.32, 7.677, 22.648], [1.38, 6.628, 18.398], [8.515, 0.009, 17.018], [6.447, 2.788, 18.419], [8.167, 2.669, 20.426], [1.441, 7.915, 20.39], [10.069, 10.337, 23.754], [3.046, 9.33, 20.059], [1.344, -0.01, 20.428], [6.521, 5.516, 18.427], [3.071, 6.561, 22.366], [6.572, 10.34, 23.752], [10.071, 9.09, 22.166], [8.499, 10.434, 19.856], [6.535, 4.075, 20.113], [6.368, 0.233, 18.416], [1.318, 2.428, 22.657], [8.321, 2.43, 22.655], [3.068, 10.337, 23.752], [8.324, 3.795, 24.132], [6.83, 8.078, 18.588], [10.008, 7.541, 18.635], [3.068, 5.089, 23.757], [6.573, 1.311, 22.363], [3.021, 8.091, 18.234], [4.821, 6.237, 24.183], [8.323, 9.044, 24.124], [4.824, 6.696, 18.798], [3.068, 9.089, 22.165], [4.747, 9.877, 16.227], [1.11, 1.488, 16.762], [3.486, 8.46, 16.228], [3.989, 4.298, 13.566], [8.349, 8.004, 20.584], [1.346, 7.714, 16.219], [8.454, 8.21, 15.668], [6.378, 9.372, 11.644], [4.857, -0.012, 20.411], [1.064, 5.19, 19.863], [3.768, 1.741, 14.381], [7.26, 0.069, 13.879], [3.637, 7.387, 14.765], [3.021, 3.688, 15.985], [3.184, 5.593, 18.545], [6.753, 9.237, 16.561], [5.074, 7.424, 16.833], [10.062, 2.283, 18.76], [5.169, 6.22, 13.67], [0.371, 10.034, 18.248], [3.213, 6.756, 10.511], [1.776, 4.383, 12.492], [0.102, 10.164, 16.129], [7.259, 4.186, 16.61], [3.226, 6.884, 12.264], [0.902, 3.574, 15.893]]}, "run_times": ["melt and quench of 2 cells with the learned potential PET-MAD, 64 runs (169 atoms): 2,095 to 5,695 s each on 4 vCPUs (AMD EPYC, Intel Xeon).", "r²SCAN relaxation, 127 runs (169 atoms): 546 to 6,864 s each on 16 vCPUs (AMD EPYC, Intel Xeon).", "HSE06 single point, 4 runs (169 atoms): 672 to 1,962 s each on 16 vCPUs (AMD EPYC, Intel Xeon).", "r²SCAN relaxation, with no result as it passed its time limit: 21,604 s on 16 vCPUs (Intel Xeon)."]}